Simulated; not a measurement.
{"formula": "C22H18Ag4N4O8", "space_group": "P-1", "property": "electric field gradients and quadrupole couplings", "method": {"name": "r²SCAN+rVV10", "program": "dft", "known_error": "In our tests on 74 crystals, 83 quadrupole couplings of various elements lay typically 10% from the measured ones, and within 25% four times in five, though small ones can be far off."}, "notes": ["The gradients are for atoms at rest. Vzz is the tensor's principal value of largest size. A coupling is the size of eQVzz/h, for the isotope's tabulated quadrupole moment Q (Stone, IAEA, INDC(NDS)-0833, 2021). A site's number counts its element's sites in the structure's order.", "Our tests had no ²H, and no ¹⁴N in a molecule. Where water or a CH₃, NH₃ or NH₄ group turns, a measured coupling is an average, and can be far smaller.", "The remaining notes are on the crystal's structure and ground state.", "r²SCAN+rVV10 puts Cu's and Ag's filled d levels too high, so such a compound's gap is typically 0.6 to 1.1 eV too narrow, and can close."], "caution": "Some of these results are doubtful; see the notes after them.", "structure": {"cell": {"a": 6.262, "b": 9.057, "c": 10.634, "alpha": 64.05, "beta": 81.54, "gamma": 83.21}, "sites": [["Ag", "2i", 0.1539, 0.133, 0.2656], ["Ag", "2i", 0.2861, 0.0095, 0.6351], ["C", "2i", 0.1874, 0.7561, 0.5206], ["C", "2i", 0.2075, 0.4034, 0.9232], ["C", "2i", 0.2279, 0.2321, 0.9368], ["C", "2i", 0.2416, 0.9515, 0.0718], ["C", "2i", 0.2576, 0.2018, 0.8174], ["C", "2i", 0.2739, 0.9218, 0.9525], ["C", "2i", 0.2998, 0.7542, 0.9579], ["C", "2i", 0.3129, 0.5412, 0.4359], ["C", "2i", 0.3563, 0.6279, 0.5092], ["C", "2i", 0.3785, 0.3262, 0.3493], ["C", "2i", 0.4518, 0.4136, 0.4261], ["O", "2i", 0.0861, 0.8378, 0.4151], ["O", "2i", 0.1588, 0.7664, 0.6368], ["O", "2i", 0.2959, 0.4111, 0.2382], ["O", "2i", 0.3934, 0.1687, 0.4047], ["N", "2i", 0.2183, 0.1039, 0.0644], ["N", "2i", 0.2797, 0.0504, 0.8249], ["H", "2i", 0.0777, 0.4752, 0.8593], ["H", "2i", 0.175, 0.7393, 0.9028], ["H", "2i", 0.1782, 0.4041, 0.0266], ["H", "2i", 0.1637, 0.5724, 0.3869], ["H", "2i", 0.2318, 0.8513, 0.1768], ["H", "2i", 0.2627, 0.3033, 0.7132], ["H", "2i", 0.2906, 0.6579, 0.0652], ["H", "2i", 0.3564, 0.4653, 0.8695], ["H", "2i", 0.4547, 0.7378, 0.901]], "relaxed_in": "r²SCAN+rVV10", "starting_structure": "a measured one from the Crystallography Open Database"}, "values": {"sites": {"Ag1": {"Vzz_1e21_V_per_m2": -9.83, "asymmetry": 0.4}, "Ag2": {"Vzz_1e21_V_per_m2": -9.33, "asymmetry": 0.52}, "C1": {"Vzz_1e21_V_per_m2": 3.45, "asymmetry": 0.21}, "C2": {"Vzz_1e21_V_per_m2": 1.22, "asymmetry": 0.24}, "C3": {"Vzz_1e21_V_per_m2": 2.99, "asymmetry": 0.77}, "C4": {"Vzz_1e21_V_per_m2": 2.68, "asymmetry": 0.89}, "C5": {"Vzz_1e21_V_per_m2": 2.77, "asymmetry": 0.76}, "C6": {"Vzz_1e21_V_per_m2": 2.87, "asymmetry": 0.81}, "C7": {"Vzz_1e21_V_per_m2": 1.17, "asymmetry": 0.64}, "C8": {"Vzz_1e21_V_per_m2": 3.13, "asymmetry": 0.04}, "C9": {"Vzz_1e21_V_per_m2": 2.72, "asymmetry": 0.23}, "C10": {"Vzz_1e21_V_per_m2": 3.5, "asymmetry": 0.34}, "C11": {"Vzz_1e21_V_per_m2": 2.66, "asymmetry": 0.29}, "O1": {"Vzz_1e21_V_per_m2": -13.7, "asymmetry": 0.42, "isotope": "17O", "quadrupole_coupling_size_MHz": 8.49, "highest_NQR_line_MHz": 2.46}, "O2": {"Vzz_1e21_V_per_m2": -12.6, "asymmetry": 0.63, "isotope": "17O", "quadrupole_coupling_size_MHz": 7.78, "highest_NQR_line_MHz": 2.19}, "O3": {"Vzz_1e21_V_per_m2": -12.8, "asymmetry": 0.32, "isotope": "17O", "quadrupole_coupling_size_MHz": 7.9, "highest_NQR_line_MHz": 2.32}, "O4": {"Vzz_1e21_V_per_m2": -10.9, "asymmetry": 0.93, "isotope": "17O", "quadrupole_coupling_size_MHz": 6.76, "highest_NQR_line_MHz": 1.81}, "N1": {"Vzz_1e21_V_per_m2": -7.41, "asymmetry": 0.37, "Vzz_axis": "at 58° to its shortest bond (to C)", "isotope": "14N", "quadrupole_coupling_size_MHz": 3.66, "highest_NQR_line_MHz": 3.09}, "N2": {"Vzz_1e21_V_per_m2": -7.49, "asymmetry": 0.4, "Vzz_axis": "at 58° to its shortest bond (to C)", "isotope": "14N", "quadrupole_coupling_size_MHz": 3.7, "highest_NQR_line_MHz": 3.15}, "H1": {"Vzz_1e21_V_per_m2": 2.69, "asymmetry": 0.05, "isotope": "2H", "quadrupole_coupling_size_MHz": 0.186, "highest_NQR_line_MHz": 0.142}, "H2": {"Vzz_1e21_V_per_m2": 2.73, "asymmetry": 0.04, "isotope": "2H", "quadrupole_coupling_size_MHz": 0.189, "highest_NQR_line_MHz": 0.143}, "H3": {"Vzz_1e21_V_per_m2": 2.72, "asymmetry": 0.05, "isotope": "2H", "quadrupole_coupling_size_MHz": 0.188, "highest_NQR_line_MHz": 0.143}, "H4": {"Vzz_1e21_V_per_m2": 2.85, "asymmetry": 0.04, "isotope": "2H", "quadrupole_coupling_size_MHz": 0.197, "highest_NQR_line_MHz": 0.15}, "H5": {"Vzz_1e21_V_per_m2": 2.71, "asymmetry": 0.07, "isotope": "2H", "quadrupole_coupling_size_MHz": 0.187, "highest_NQR_line_MHz": 0.144}, "H6": {"Vzz_1e21_V_per_m2": 2.76, "asymmetry": 0.08, "isotope": "2H", "quadrupole_coupling_size_MHz": 0.191, "highest_NQR_line_MHz": 0.147}, "H7": {"Vzz_1e21_V_per_m2": 2.63, "asymmetry": 0.04, "isotope": "2H", "quadrupole_coupling_size_MHz": 0.182, "highest_NQR_line_MHz": 0.138}, "H8": {"Vzz_1e21_V_per_m2": 2.69, "asymmetry": 0.04, "isotope": "2H", "quadrupole_coupling_size_MHz": 0.186, "highest_NQR_line_MHz": 0.142}, "H9": {"Vzz_1e21_V_per_m2": 2.69, "asymmetry": 0.03, "isotope": "2H", "quadrupole_coupling_size_MHz": 0.186, "highest_NQR_line_MHz": 0.141}}}, "ground_state": {"method": "r²SCAN+rVV10", "program": "dft", "energy_above_hull_meV_per_atom": 245, "magnetic_order": "none"}, "notes_on_the_results": {"notes": ["By Löwdin's projections, N1's p orbital along the axis of Vzz holds 1.57 electrons, and the two across it 1.17 each on average; N2's p orbital along the axis of Vzz holds 1.57 electrons, and the two across it 1.17 each on average. These counts move charge from anions to cations, so they compare only between sites with like neighbours, and to about 0.03 electron. In our tests such counts followed large changes of a gradient, but not always those of about 10%.", "Where the asymmetry is near 1, Vzz's sign and axis say little."]}, "run_times": {"this_property": ["r²SCAN+rVV10 single point with electric field gradients (56 atoms, 80 k-points): 26 s on 16 vCPUs (AMD EPYC).", "r²SCAN+rVV10 single point (56 atoms, 80 k-points): 27 s on 16 vCPUs (AMD EPYC).", "Together these used 14 vCPU-minutes."]}}